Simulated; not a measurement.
{"formula": "Co1.5Cr0.5B", "space_group": "I4/mcm", "property": "random alloy", "of": {"alloy": "(Co1-xCrx)2B", "x": 0.25}, "method": {"name": "r²SCAN on a special quasirandom cell of 48 atoms, at 0 K and without the entropy of mixing", "program": "The DFT code, and icet 4.0 for the arrangement", "known_error": "We have no test on such alloys, and in our tests on eight alloys of two metals, the mixing energy missed the measured or fitted one by 17 meV per atom on average, and by 48 in Cu–Au."}, "notes": ["In our tests on metals, r²SCAN made strong magnets' moments 14% too large on average, and gave moments to many that have no magnetic order, which can also shift a mixing energy.", "r²SCAN puts the magnetic metals Cr, Fe and Co too low in energy beside many of their compounds, so one that has been made can seem unstable, most of all where that element is among its competing phases. In our tests, the formation energies of CoSb, Co₂P, Zr₂Co, HfCo₂, FeGe, FeSi and Cr₃Si lay about 0.1 to 0.2 eV per atom above measured ones, but those of Pt's alloys with Cr or Fe (CrPt₃, FePt, FePt₃ and Fe₃Pt) lay about as far below."], "structure": {"cell": {"a": 5.023, "c": 4.195}, "sites": [[{"Co": 0.75, "Cr": 0.25}, "8h", 0.1653, 0.6653, 0], ["B", "4a", 0, 0, 0.25]], "relaxed_in": "r²SCAN", "starting_structure": "one between the relaxed Co2B and Cr2B, both begun in the structure of Co2B, which is a measured one from the Crystallography Open Database"}, "values": {"mixing_energy_meV_per_atom": 27.0, "interaction_parameter_eV_per_shared_site": 0.216, "formation_energy_eV_per_atom": -0.164, "net_spin_moment_μB_per_atom": 0.82, "mean_sizes_of_spin_moments_in_atomic_spheres_μB": {"Co": 1.31, "Cr": 1.35, "B": 0.06}, "density_g_per_cm3": 7.86, "volume_Å3_per_atom": 8.82, "volume_above_vegards_law_percent": 0.8}, "ground_state": {"method": "r²SCAN", "program": "dft", "energy_above_hull_meV_per_atom": 73}, "notes_on_the_results": {"notes": ["Among measured and predicted phases the hull is of CoB (Pnma), CrB (I4_1/amd) and Co, and lies 46 meV per atom below the end members in this structure, from which the mixing energy is taken.", "The mixing energy takes the end members on the cell's own k-points, and would be 27.0 meV per atom with them on their usual meshes. In our tests on small cells of metals, the k-points left errors of up to 4 meV per atom in the mixing energy.", "The cell's spins were started in the ferromagnetic order that was found for Co2B. No other start was tried, so a lower state may exist, and a real alloy's spins may be disordered. The mixing energy is taken from each end member's own lowest state, which for Cr2B has no moments.", "Of its spins, 1 of the 8 on Cr ended against the net moment, and none had turned over.", "The structure is the supercell's average, in Co2B's symmetry, and the atoms lie up to 0.11 Å from its sites. A learned potential took the relaxation's first steps, and DFT finished it.", "The formation energy is relative to ferromagnetic fcc Co (lower in r²SCAN than its usual form), antiferromagnetic bcc Cr and α-rhombohedral B."]}, "run_times": {"this_property": ["r²SCAN single point, 13 runs: from 7 s (6 atoms, 864 k-points, light settings) to 22 s (6 atoms, 12×12×12 k-mesh, spin-polarised) on 4 vCPUs, summing to 3.3 min.", "r²SCAN relaxation, 5 runs (spin-polarised): from 14 s (6 atoms, 9×9×9 k-mesh, 6 steps) to 39 s (24 atoms, 192 k-points, 7 steps) on 4 vCPUs (Intel Xeon), summing to 2.5 min.", "r²SCAN relaxation (12 atoms, 405 k-points, spin-polarised, 10 steps): 25 s on 16 vCPUs (AMD EPYC).", "r²SCAN single point (6 atoms, 864 k-points, spin-polarised, light settings): 5.1 min on 4 vCPUs (Intel Xeon Platinum 8488C).", "r²SCAN single point with band energies (6 atoms, 12×12×12 k-mesh, bands at 349 k-points, spin-polarised): 74 s on 4 vCPUs (AMD EPYC 7R43).", "The learned potential PET-OMat, first guess at the structure, which DFT may not use (6 atoms): 7 s on 4 vCPUs (Intel Xeon).", "r²SCAN single point, 26 runs: from 6 s (6 atoms, 9×9×9 k-mesh, spin-polarised, light settings) to 29 s (12 atoms, 384 k-points, spin-polarised, light settings) on 4 vCPUs, summing to 6.3 min.", "r²SCAN single point (48 atoms, 6×6×6 k-mesh, spin-polarised): 4.9 min on 16 vCPUs (AMD EPYC).", "r²SCAN relaxation, 3 runs (6 atoms, 9×9×9 k-mesh): from 11 s (8 steps) to 17 s (4 steps) on 4 vCPUs (Intel Xeon), summing to 42 s.", "r²SCAN relaxation, 7 runs (spin-polarised): from 12 s (12 atoms, 300 k-points, 9 steps) to 4.8 min (48 atoms, 5×5×5 k-mesh, 3 steps) on 16 vCPUs, summing to 6.8 min.", "r²SCAN single point with band energies (6 atoms, 768 k-points, bands at 349 k-points): 17 s on 4 vCPUs (Intel Xeon).", "The learned potential PET-OMat, relaxations of the shaken end members, with the choice of their supercell (48 atoms): 19 s on 4 vCPUs (Intel Xeon).", "icet and the learned potential PET-OMat, search for a special quasirandom structure, and its relaxation to start DFT from (48 atoms): 21 s on 4 vCPUs (Intel Xeon).", "r²SCAN relaxation, unconverged, 2 runs (48 atoms, 5×5×5 k-mesh, spin-polarised, 6 steps): 16 to 42 min each on 16 vCPUs.", "Together these used 20 vCPU-hours.", "Its runs, timed or not, include those on its pure end members."]}}